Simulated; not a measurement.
{"formula": "TiTa2NbC4", "space_group": "P2/m", "property": "orbital make-up of the electronic states", "method": {"name": "r²SCAN, with Löwdin's projections of the states", "program": "our DFT code", "known_error": "In our tests on 61 crystals, our DFT code and VASP agreed within 0.05 eV on a centre and 1 point on a share nine times in ten, but another choice of orbitals often changes a share by 10 to 60% of itself, and typically moves a centre by 0.1 eV, or by 0.3 for an early metal's d and 0.7 for a metal's p."}, "notes": ["Our DFT code projects the states on free atoms' orbitals, made orthogonal by Löwdin's method, and our own script averages over energy, so counts and shares are approximate.", "A shell's centre is the mean energy of the middle 80% of its filled states, over all its element's atoms, and its marks are the means around their 10% and 90% points. Its count includes its share of the bonds, so a formally empty shell has one too.", "Energies are from the Fermi level, and states are counted down to −17 eV. A shell may have gaps between its marks, so its centre is a mean and needn't be a level. Weight in a distant band can pull a mark far out, and the centre too.", "Densities of states are of both spins, and are converged to about 5%, except beside narrow peaks and in dips. Those at the Fermi level are averaged over about 0.1 eV, so beside a steep edge they take in its tail.", "The rest of the states lies in shells that aren't named, such as most elements' outer s, or in no orbital, as between the atoms. Most metals' empty p shells aren't projected on, so their neighbours' counts and shares take in part of that weight.", "These states are calculated without spin–orbit coupling, which would split Ta 5d."], "structure": {"cell": {"a": 5.431, "b": 3.137, "c": 5.437, "beta": 109.4}, "sites": [["Ti", "1a", 0, 0, 0], ["Ta", "1e", 0.5, 0.5, 0], ["Ta", "1g", 0.5, 0, 0.5], ["Nb", "1f", 0, 0.5, 0.5], ["C", "2m", 0.2513, 0, 0.7537], ["C", "2n", 0.2493, 0.5, 0.2469]], "relaxed_in": "r²SCAN", "starting_structure": "a calculated one from the Alexandria database"}, "values": {"filled_shells": {"Ti 3d": {"electrons_per_atom": 2.7, "centre_eV": -3.8, "lower_mark_eV": null, "upper_mark_eV": -0.7}, "Ta 5d": {"electrons_per_atom": 3.7, "centre_eV": null, "lower_mark_eV": null, "upper_mark_eV": -1.6}, "Nb 4d": {"electrons_per_atom": 3.9, "centre_eV": null, "lower_mark_eV": null, "upper_mark_eV": -1.1}, "C 2p": {"electrons_per_atom": 3.4, "centre_eV": -4.51, "lower_mark_eV": -6.6, "upper_mark_eV": -2.0}}, "states_at_the_fermi_level_per_eV_per_atom": 0.32, "mean_states_per_eV_per_atom_in_ranges_from_the_fermi_level": {"−1.5 to 0 eV": 0.24, "−0.3 to 0 eV": 0.28, "0 to 0.3 eV": 0.32, "0 to 1.5 eV": 0.41}, "shares_at_the_fermi_level_percent": {"Ta 5d": 29, "C 2p": 24, "Nb 4d": 23, "Ti 3d": 20, "the rest": 4}, "states_at_the_fermi_level_per_eV_per_atom_of_its_element": {"Ti 3d": 0.51, "Ta 5d": 0.37, "Nb 4d": 0.57, "C 2p": 0.15}}, "ground_state": {"method": "r²SCAN", "program": "our DFT code", "energy_above_hull_meV_per_atom": 10, "magnetic_order": "none"}, "notes_on_the_results": {"notes": ["Part of Ta 5d lies far down, among the s bands, which pull its lower mark down to −11.2 eV, and can pull its centre too, which comes out at −5.14 eV, so neither is given as a value.", "Part of Nb 4d lies far down, among the s bands, which pull its lower mark down to −10.5 eV, and can pull its centre too, which comes out at −4.78 eV, so neither is given as a value.", "Part of Ti 3d lies far down, among the s bands, which pull its lower mark down to −8.7 eV, so that isn't given as a value.", "Within 1.5 eV of the Fermi level the density of states, per eV and atom and averaged over about 0.1 eV, is highest (0.62) at the upper end of that range. Within 1.5 eV of the Fermi level it is lowest (0.14) at the lower end of that range."]}, "run_times": {"this_property": ["Our DFT code, r²SCAN single point with density of states (8 atoms, 539 k-points, 3,549-point k-mesh for the density of states): 22 s on 16 vCPUs (AMD EPYC)."]}}